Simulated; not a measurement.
{"property": "hyperfine couplings of a paramagnetic defect, as ESR and ENDOR would see them", "host": "hafnon, HfSiO₄", "formula": "HfSiO4", "defect": "F on a site of O next to N on a site of O", "symbol": "F_O–N_O", "charge": -1, "spin_S": "1/2", "method": "Every coupling is calculated by DFT, and not measured, in the plane-wave PAW program VASP 6.6.1 (a patched build), with the tensors as in Szász, Hornos, Marsman and Gali (Phys. Rev. B 88, 075202). Each is under its method's name: the screened hybrid HSE06; DD-PBE0, an unscreened hybrid with a share of 1/ε∞ = 0.269 of exact exchange (with ε∞ from r²SCAN in our DFT code); the meta-GGA r²SCAN; or the GGA PBEsol. With less exact exchange a trapped carrier tends to spread further. The cell has 180 sites, on r²SCAN's lattice from our DFT code, with the Γ point alone, a cutoff of 400 eV and the PAW files F, Hf_sv, N, O and Si_GW. The starting structure and the spin came from an earlier search over sites, shapes and spins, in r²SCAN and HSE06 in our DFT code. HSE06 relaxed it at that spin, aiming at forces under 0.05 eV/Å. Each method was then made self-consistent at that one structure and spin, from HSE06's orbitals. The contact term includes VASP's perturbative term for the core's polarisation at F, N and O, which VASP finds with a GGA's potential in every method. It leaves out the frozen core's polarisation at Hf and Si. No quadrupole coupling is given for Hf, as the field gradient there depends too much on the PAW file or on spin–orbit coupling. The calculation is scalar-relativistic, with no spin–orbit coupling, and so has no g shift and no orbital term. It has no vibrations either. Nuclear spins, moments and abundances are from EasySpin's table, after Stone (IAEA INDC(NDS)-0658 and 0650).", "lab_check": "For nuclei other than transition-metal guests' own, the method passed its check against 73 measured couplings of 45 centres: HSE06's median error in a coupling's size was 7%, with 65 within 30%. DD-PBE0's was 7%, r²SCAN's 10% and PBEsol's 19%. HSE06's median error in 16 measured quadrupole couplings' sizes was 8%, and 58 of 71 centres had the point group of their source's model. Signs weren't checked, and many of the measured values were read from abstracts or from others' tables. Another 8 measured centres have no finished calculation.", "known_error": "In tests in HSE06 on a few centres, the largest coupling of the atom with the most spin changed by up to 7% in a cell twice as large (5 centres, in SiC, AlN, Si₃N₄ and HfO₂), by up to 3% with a higher cutoff and finer grids (9 centres), and by under 1% when relaxed further (10). In the first two of those tests, weaker couplings changed by up to 11% and 6%. All of those were at the Γ point. For five more centres in smaller cells of InGaZnO₄, In₂O₃ and ZnO, three of them at a mean-value point, the higher cutoff and finer grids changed none by over 4%. In narrower gaps the spin reaches further, and the errors are larger: for Se⁺ in Si, in PBEsol, 512 sites on a mesh changed the nearest Si's coupling by about 20%, and a weaker one by over a factor of two. Each PAW file was tested on a few small radicals or free ions, against all-electron X2C in PySCF in the same functional, with the coupling's operator by our own code. Each isotope below has VASP's error in a for the worst test with s-like spin, and for the worst with pure p or d spin, whose a comes from polarisation alone, where there was such a test. Those errors are percentages of the all-electron HSE06 value, and a positive one lies on the side away from zero. With p or d spin, much of r²SCAN's and PBEsol's difference from HSE06 in a is this error in the core's treatment, so b and the atoms' spins compare the functionals more fairly. The field gradients weren't tested in that way. Quadrupole couplings of B, Zn, Ga, Ge and In may be somewhat off. Searching 61 defects again, with three times the random moves, found a lower state at 7 of their 183 stable charges (4%).", "definitions": "Couplings are for H = S·A·I, with the state's whole spin S, and include the sign of the isotope's magnetic moment. The isotropic part a is the contact term. The axial part b is half of the dipolar principal value of largest size, so an axial tensor has a + 2b along its axis and a − b across it. At g = 2, 28.0 MHz splits a line by 1 mT. Vzz is the electric field gradient's principal value of largest size, and η is |Vxx − Vyy|/|Vzz|. In the methods other than HSE06, b and Vzz are from the principal values whose axes lie nearest to HSE06's. An atom's spin is the net spin, in electrons, of all the space that is nearer to it than to any other atom, so a vacancy's is shared among its neighbours. The parts by angular momentum are those within its PAW sphere, which misses much of a diffuse orbital and can take in some of a neighbour's. Places are in Å from the defect's middle. They and the axes are in the Cartesian frame of the primitive cell below. A small v is a vacancy.", "notes": ["In the search this charge was never the lowest, at any Fermi level in the gap, so it would be seen only out of equilibrium, as after light or irradiation."], "structure_in_HSE06": {"in_words": "One F lies on a 3-fold site of O, with 2 Hf at 2.04 to 2.29 Å, 1 O at 2.39 Å, 1 N at 2.55 Å and 1 Si at 2.57 Å. One N lies on a 3-fold site of O, with 1 Si at 1.63 Å and 2 Hf at 2.06 to 2.08 Å. Those two atoms are 2.55 Å apart. Of the host's other atoms, these have drawn together: Si–Si from 3.61 to 2.64 Å.", "atoms_as_element_x_y_z_spin": ["F 0.00 1.27 -0.05 0.00", "N 0.00 -1.27 0.05 0.07", "Si 0.00 -0.85 -1.52 0.40", "Hf 0.00 3.28 0.34 0.00", "Hf 0.00 -3.31 0.38 0.00", "Hf 0.00 -0.10 1.77 0.02", "O 0.00 2.03 2.21 0.00", "O 0.00 -2.14 2.33 0.00", "O -1.21 3.24 -1.58 0.00", "O 1.21 3.24 -1.58 0.00", "O 2.09 0.01 1.42 0.00", "O -2.10 0.01 1.42 0.00", "O 1.22 -0.11 -2.34 0.05", "O -1.22 -0.10 -2.34 0.05"]}, "spin_on_all_atoms_by_element": {"HSE06": {"F": 0.0, "Hf": 0.06, "N": 0.07, "O": 0.34, "Si": 0.54}, "DD-PBE0": {"F": 0.0, "Hf": 0.05, "N": 0.07, "O": 0.33, "Si": 0.54}, "r²SCAN": {"F": 0.0, "Hf": 0.07, "N": 0.07, "O": 0.33, "Si": 0.53}, "PBEsol": {"F": 0.0, "Hf": 0.08, "N": 0.07, "O": 0.35, "Si": 0.5}}, "isotopes": {"¹⁴N": {"I": "1", "γ/2π_MHz/T": 3.078, "Q_barn": 0.02044, "natural_abundance_percent": 99.632, "tests_on_radicals": {"with s-like spin": {"all_electron_a_in_HSE06_MHz": 127, "VASP's_error_percent": {"HSE06": 2, "r²SCAN": 13, "PBEsol": 5}}, "with pure p spin": {"all_electron_a_in_HSE06_MHz": 26.2, "VASP's_error_percent": {"HSE06": 6, "r²SCAN": 67, "PBEsol": 22}}, "VASP's_error_in_b_in_HSE06_percent": 3}}, "¹⁹F": {"I": "1/2", "γ/2π_MHz/T": 40.078, "natural_abundance_percent": 100.0, "tests_on_radicals": {"with s-like spin": {"all_electron_a_in_HSE06_MHz": 999, "VASP's_error_percent": {"HSE06": -1, "r²SCAN": 7, "PBEsol": 0}}, "with pure p spin": {"all_electron_a_in_HSE06_MHz": 153, "VASP's_error_percent": {"HSE06": 32, "r²SCAN": 205, "PBEsol": 59}}, "VASP's_error_in_b_in_HSE06_percent": 1}}, "²⁹Si": {"I": "1/2", "γ/2π_MHz/T": -8.465, "natural_abundance_percent": 4.6832, "tests_on_radicals": {"with s-like spin": {"all_electron_a_in_HSE06_MHz": -416, "VASP's_error_percent": {"HSE06": 1, "r²SCAN": -5, "PBEsol": 2}}, "with pure p spin": {"all_electron_a_in_HSE06_MHz": -145, "VASP's_error_percent": {"HSE06": 3, "r²SCAN": -15, "PBEsol": 8}}, "VASP's_error_in_b_in_HSE06_percent": -1}}, "¹⁷O": {"I": "5/2", "γ/2π_MHz/T": -5.774, "Q_barn": -0.0256, "natural_abundance_percent": 0.038, "tests_on_radicals": {"with s-like spin": {"all_electron_a_in_HSE06_MHz": -275, "VASP's_error_percent": {"HSE06": 3, "r²SCAN": 15, "PBEsol": 6}}, "with pure p spin": {"all_electron_a_in_HSE06_MHz": -58.8, "VASP's_error_percent": {"HSE06": 5, "r²SCAN": 69, "PBEsol": 19}}, "VASP's_error_in_b_in_HSE06_percent": 2}}, "¹⁷⁷Hf": {"I": "7/2", "γ/2π_MHz/T": 1.728, "Q_barn": 3.37, "natural_abundance_percent": 18.6, "tests_on_radicals": {"with pure d spin": "none", "with s-like spin": {"all_electron_a_in_HSE06_MHz": 511, "VASP's_error_percent": {"HSE06": 10, "r²SCAN": 10, "PBEsol": 12}}, "VASP's_error_in_b_in_HSE06_percent": -7}}}, "about_the_shells": "No symmetry was imposed on the runs. The approximate point group has those of the crystal's operations that keep the nearby atoms within 0.07 Å (0.2 Å in a flexible network, if its bonds match), and the main spins and their couplings within 15%, in HSE06 or on a mesh if one was run. Spins and tensors are averaged over it, since the supercell and its k-point often have less symmetry than the defect. Where they split like nuclei by more than that, the group found is too low. A shell is the nuclei of one element that lie about as far from the defect's middle and whose principal values match within about 5% of the largest, by symmetry or by chance. Its values are their mean, and its place, neighbours and axis are those of one of them. Only the defect's own atoms, those with the most spin and the most strongly coupled are given, and none that lies nearly as close to the defect's image in the next cell. The values are for one frozen structure, whose spin can be gathered on fewer atoms than ESR finds. A real centre that hops or tunnels between like distortions shows their average, and one on another of the host's sites may differ.", "approximate_point_group": "Cs", "shells": [{"nucleus": "¹⁴N", "count": 1, "role": "the defect's own", "place_Å": "0.00 -1.27 0.05", "from_the_nearest_atom_with_the_most_spin_Å": 1.63, "neighbours": "1 Si at 1.63 Å and 2 Hf at 2.06 to 2.08 Å", "spin_on_each_atom": {"HSE06": 0.066, "DD-PBE0": 0.066, "r²SCAN": 0.065, "PBEsol": 0.067}, "spin_in_its_sphere_in_HSE06": {"s": 0.007, "p": 0.044}, "isotropic_a_MHz": {"HSE06": 21.0, "DD-PBE0": 21.1, "r²SCAN": 22.5, "PBEsol": 19.4}, "core's_part_of_a_in_HSE06_MHz": -3.11, "axial_b_MHz": {"HSE06": 3.79, "DD-PBE0": 3.8, "r²SCAN": 3.82, "PBEsol": 3.67}, "principal_values_in_HSE06_MHz": [28.6, 17.4, 17.0], "axis_of_b_in_HSE06": "0.00 0.31 0.95", "quadrupole_coupling_eQVzz/h_MHz": {"HSE06": 0.53, "DD-PBE0": 0.53, "r²SCAN": 0.47, "PBEsol": 0.47}, "η_in_HSE06": 0.7}, {"nucleus": "¹⁹F", "count": 1, "role": "the defect's own", "place_Å": "0.00 1.27 -0.05", "from_the_nearest_atom_with_the_most_spin_Å": 2.57, "neighbours": "2 Hf at 2.04 to 2.29 Å", "spin_on_each_atom": {"HSE06": 0.0, "DD-PBE0": 0.0, "r²SCAN": 0.0, "PBEsol": 0.0}, "isotropic_a_MHz": {"HSE06": -3.96, "DD-PBE0": -4.08, "r²SCAN": -4.43, "PBEsol": -2.98}, "core's_part_of_a_in_HSE06_MHz": 0.06, "axial_b_MHz": {"HSE06": 1.03, "DD-PBE0": 1.04, "r²SCAN": 0.92, "PBEsol": 0.93}, "principal_values_in_HSE06_MHz": [-5.4, -4.57, -1.89], "axis_of_b_in_HSE06": "0.00 0.78 0.63"}, {"nucleus": "²⁹Si", "count": 1, "role": "the one with the most spin in HSE06", "place_Å": "0.00 -0.85 -1.52", "neighbours": "1 N at 1.63 Å, 2 O at 1.65 Å and 1 Si at 2.64 Å", "spin_on_each_atom": {"HSE06": 0.403, "DD-PBE0": 0.405, "r²SCAN": 0.398, "PBEsol": 0.368}, "spin_in_its_sphere_in_HSE06": {"s": 0.058, "p": 0.129, "d": 0.034}, "isotropic_a_MHz": {"HSE06": -526, "DD-PBE0": -527, "r²SCAN": -540, "PBEsol": -503}, "axial_b_MHz": {"HSE06": -46.7, "DD-PBE0": -47.0, "r²SCAN": -45.9, "PBEsol": -42.0}, "principal_values_in_HSE06_MHz": [-619, -480, -479], "axis_of_b_in_HSE06": "0.00 0.86 0.50"}, {"nucleus": "¹⁷O", "count": 1, "place_Å": "0.00 -2.13 -3.88", "from_the_nearest_atom_with_the_most_spin_Å": 2.7, "neighbours": "1 Si at 1.66 Å and 2 Hf at 2.14 Å", "spin_on_each_atom": {"HSE06": 0.085, "DD-PBE0": 0.085, "r²SCAN": 0.084, "PBEsol": 0.084}, "spin_in_its_sphere_in_HSE06": {"s": 0.009, "p": 0.049}, "isotropic_a_MHz": {"HSE06": -81.8, "DD-PBE0": -82.2, "r²SCAN": -85.3, "PBEsol": -78.7}, "core's_part_of_a_in_HSE06_MHz": 7.51, "axial_b_MHz": {"HSE06": -11.0, "DD-PBE0": -11.1, "r²SCAN": -11.1, "PBEsol": -10.4}, "principal_values_in_HSE06_MHz": [-104, -70.9, -70.8], "axis_of_b_in_HSE06": "0.00 0.11 0.99", "quadrupole_coupling_eQVzz/h_MHz": {"HSE06": -2.6, "DD-PBE0": -2.61, "r²SCAN": -2.45, "PBEsol": -2.36}, "η_in_HSE06": 0.89}, {"nucleus": "¹⁷O", "count": 2, "place_Å": "-1.25 -3.44 -1.59", "from_the_nearest_atom_with_the_most_spin_Å": 2.88, "neighbours": "1 Si at 1.64 Å and 2 Hf at 2.07 to 2.34 Å", "spin_on_each_atom": {"HSE06": 0.067, "DD-PBE0": 0.067, "r²SCAN": 0.066, "PBEsol": 0.067}, "spin_in_its_sphere_in_HSE06": {"s": 0.005, "p": 0.041}, "isotropic_a_MHz": {"HSE06": -46.0, "DD-PBE0": -46.4, "r²SCAN": -48.5, "PBEsol": -43.2}, "core's_part_of_a_in_HSE06_MHz": 6.78, "axial_b_MHz": {"HSE06": -9.19, "DD-PBE0": -9.25, "r²SCAN": -9.28, "PBEsol": -8.56}, "principal_values_in_HSE06_MHz": [-64.4, -36.9, -36.8], "axis_of_b_in_HSE06": "0.45 0.88 -0.15", "quadrupole_coupling_eQVzz/h_MHz": {"HSE06": -2.93, "DD-PBE0": -2.94, "r²SCAN": -2.75, "PBEsol": -2.59}, "η_in_HSE06": 0.88}, {"nucleus": "²⁹Si", "count": 1, "place_Å": "0.00 -3.23 -2.64", "from_the_nearest_atom_with_the_most_spin_Å": 2.64, "neighbours": "4 O at 1.64 to 1.68 Å and 1 Si at 2.64 Å", "spin_on_each_atom": {"HSE06": 0.138, "DD-PBE0": 0.139, "r²SCAN": 0.135, "PBEsol": 0.131}, "spin_in_its_sphere_in_HSE06": {"s": 0.005, "p": 0.024, "d": 0.022}, "isotropic_a_MHz": {"HSE06": -38.6, "DD-PBE0": -37.6, "r²SCAN": -40.4, "PBEsol": -53.8}, "axial_b_MHz": {"HSE06": -11.7, "DD-PBE0": -11.8, "r²SCAN": -11.6, "PBEsol": -11.2}, "principal_values_in_HSE06_MHz": [-62.1, -26.9, -26.8], "axis_of_b_in_HSE06": "0.00 0.89 0.46"}, {"nucleus": "¹⁷O", "count": 2, "place_Å": "1.22 -0.11 -2.34", "from_the_nearest_atom_with_the_most_spin_Å": 1.65, "neighbours": "1 Si at 1.65 Å and 2 Hf at 2.08 to 2.25 Å", "spin_on_each_atom": {"HSE06": 0.046, "DD-PBE0": 0.046, "r²SCAN": 0.045, "PBEsol": 0.046}, "spin_in_its_sphere_in_HSE06": {"s": 0.004, "p": 0.03}, "isotropic_a_MHz": {"HSE06": -33.6, "DD-PBE0": -33.8, "r²SCAN": -35.5, "PBEsol": -32.1}, "core's_part_of_a_in_HSE06_MHz": 5.04, "axial_b_MHz": {"HSE06": -7.02, "DD-PBE0": -7.07, "r²SCAN": -6.98, "PBEsol": -6.43}, "principal_values_in_HSE06_MHz": [-47.6, -26.7, -26.4], "axis_of_b_in_HSE06": "0.37 0.93 -0.09", "quadrupole_coupling_eQVzz/h_MHz": {"HSE06": 2.74, "DD-PBE0": 2.73, "r²SCAN": 2.53, "PBEsol": 2.48}, "η_in_HSE06": 0.92}, {"nucleus": "¹⁷⁷Hf", "count": 1, "place_Å": "0.00 -0.10 1.77", "from_the_nearest_atom_with_the_most_spin_Å": 3.37, "neighbours": "1 N at 2.08 Å, 6 O at 2.11 to 2.32 Å and 1 F at 2.29 Å", "spin_on_each_atom": {"HSE06": 0.019, "DD-PBE0": 0.019, "r²SCAN": 0.021, "PBEsol": 0.021}, "spin_in_its_sphere_in_HSE06": {"s": 0.001, "p": 0.001, "d": 0.02}, "isotropic_a_MHz": {"HSE06": 31.2, "DD-PBE0": 31.5, "r²SCAN": 30.3, "PBEsol": 31.2}, "axial_b_MHz": {"HSE06": 1.59, "DD-PBE0": 1.59, "r²SCAN": 1.46, "PBEsol": 1.77}, "principal_values_in_HSE06_MHz": [34.4, 29.9, 29.4], "axis_of_b_in_HSE06": "0.00 0.65 0.76"}], "agreement_between_methods": {"about": "Each is against HSE06. The overlap is 1 − Σ|s − s′|/Σ(|s| + |s′|) over all atoms, and is 1 where their spins are the same. The counts and the mean are over the shells above that have a principal value of 5 MHz or more in HSE06, and the mean is of the changes' sizes, in the principal value whose axis lies nearest to that of HSE06's largest. DD-PBE0 has nearly HSE06's share of exact exchange in this host, so their agreement is little test.", "DD-PBE0": {"overlap_of_the_atoms'_spins": 1.0, "shells_with_the_same_sign_of_a": "8 of 8", "same_strongest_shell": true, "mean_change_in_the_largest_principal_value_percent": 1}, "r²SCAN": {"overlap_of_the_atoms'_spins": 0.99, "shells_with_the_same_sign_of_a": "8 of 8", "same_strongest_shell": true, "mean_change_in_the_largest_principal_value_percent": 4}, "PBEsol": {"overlap_of_the_atoms'_spins": 0.96, "shells_with_the_same_sign_of_a": "8 of 8", "same_strongest_shell": true, "mean_change_in_the_largest_principal_value_percent": 8}}, "host_crystal": {"space_group": "I4_1/amd", "primitive_cell_Å": ["3.2906 3.2906 2.9854", "-3.2906 -3.2906 2.9854", "3.2906 -3.2906 -2.9854"], "supercell_matrix": [[3, 1, 1], [-1, 0, 2], [-2, -3, -2]], "nearest_image_Å": 13.7}, "run_times": ["a rough start in PBEsol or PBEsol+U, an HSE06 relaxation, and the couplings in HSE06 and then in the three other methods, in VASP (180 atoms): 8,421 s on 16 vCPUs (AMD EPYC)."]}